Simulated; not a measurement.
{"formula": "La3YCu4", "space_group": "P4/mmm", "property": "Bader charges", "method": {"name": "r²SCAN, with Bader's analysis of the density", "program": "our DFT code", "known_error": "In our tests on over 100 crystals, our DFT code's and VASP's mean charges of an element differed by 0.01 e in the median, and by about 0.3 e at most, in perchlorates, where our DFT code's match a calculation with all the electrons."}, "notes": ["Sites are numbered by element in the order of the structure's list, and are given only where an element's atoms differ by 0.05 e or more.", "A Bader charge is not an oxidation state: in a salt it's usually smaller, and in an alloy it also counts how the atoms share the space.", "Our own script averages the atoms' charges, and gives any maximum of the density on a bond between two like atoms of a non-metal or metalloid to those atoms.", "Electrons between the atoms, as in an electride, count as an atom's unless the density has a maximum there."], "values": {"mean_charges_e": {"La": 1.19, "Y": 1.52, "Cu": -1.27}, "charges_of_unlike_sites_e": {"Cu1": -1.21, "Cu2": -1.33}, "mean_basin_volumes_Å3": {"La": 24.0, "Y": 16.8, "Cu": 24.4}}, "structure": {"cell": {"a": 3.591, "c": 14.461}, "sites": [["La", "1a", 0, 0, 0], ["La", "2g", 0, 0, 0.2557], ["Y", "1b", 0, 0, 0.5], ["Cu", "2h", 0.5, 0.5, 0.1274], ["Cu", "2h", 0.5, 0.5, 0.3923]], "relaxed_in": "r²SCAN", "starting_structure": "a calculated one from the Alexandria database"}, "ground_state": {"method": "r²SCAN", "program": "our DFT code", "energy_above_hull_meV_per_atom": 49, "magnetic_order": "none"}, "run_times": {"this_property": ["Our DFT code, r²SCAN single point with Bader charges (8 atoms, 484 k-points): 32 s on 4 vCPUs (AMD EPYC)."]}}